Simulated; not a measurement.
{"formula": "Y2Co2Si", "space_group": "C2/c", "property": "band gap", "method": {"name": "HSE06, without phonons or spin–orbit coupling", "program": "dft", "known_error": "In our tests HSE06 closed several narrow gaps, of up to 0.3 eV, and an optical one of 0.75 eV. A zero can also be false where the real crystal has a lower symmetry."}, "notes": ["The remaining notes are on the crystal's structure and ground state.", "r²SCAN puts the magnetic metals Cr, Fe and Co too low in energy beside many of their compounds, so one that has been made can seem unstable, most of all where that element is among its competing phases.", "r²SCAN can give a metal moments that are too large, or that the real one lacks, and can choose the wrong order."], "values": {"band_gap_eV": 0.0}, "structure": {"cell": {"a": 8.992, "b": 5.416, "c": 7.482, "beta": 103.21}, "sites": [["Y", "8f", 0.1485, 0.1409, 0.1474], ["Co", "8f", 0.1387, 0.3607, 0.5025], ["Si", "4e", 0, 0.6171, 0.25]], "relaxed_in": "r²SCAN", "starting_structure": "a calculated one from the Alexandria database"}, "ground_state": {"method": "r²SCAN", "program": "dft", "energy_above_hull_meV_per_atom": 88, "band_gap_eV": 0.0, "magnetic_order": "antiferromagnetic"}, "run_times": {"this_property": ["HSE06 single point with band energies (10 atoms, 90 k-points, bands at 11 k-points, spin-polarised): 68 min on 16 vCPUs (AMD EPYC).", "HSE06 single point (10 atoms, 90 k-points, spin-polarised): 37 min on 16 vCPUs (AMD EPYC).", "Together these used 28 vCPU-hours."]}}